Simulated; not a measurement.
{"formula": "Ti3NbV8", "space_group": "R3m", "property": "relaxed structure and formation energy", "method": {"name": "r²SCAN", "program": "dft", "known_error": "On magnetic metals in our tests, it missed measured formation enthalpies by 0.08 eV per atom and volumes by 2% on average. Its competing phases and elements may have used any of our builds. Put on one zero, their energies agreed within 0.13 meV per atom in nine of ten, but about one magnetic run in fifty ended in another state."}, "notes": ["A learned potential took the relaxation's first steps, and DFT finished it. No distortion of lower symmetry was looked for, except any that an order of spins or orbitals brings, so the crystal may be unstable against one.", "The hull is built from a list of measured and predicted phases of these elements, in the same method. Most of those were relaxed by a learned potential and then loosely by DFT, which in a few left the potential's cell as it was.", "In our tests the cohesive energies of 22 transition metals missed by 0.4 eV per atom on average, and a compound carries its elements' errors in proportion.", "The states at the Fermi level are averaged over about 0.1 eV.", "A label such as Ti1 counts that element's sites, in the structure's order.", "The formation energy is relative to ω-Ti (lower in r²SCAN than its usual form), bcc Nb and bcc V.", "Our list of phases has no other structure of this formula, so none was compared.", "r²SCAN can give a metal moments that are too large, or that the real one lacks, and can choose the wrong order."], "structure": {"cell": {"a": 4.981, "c": 25.063}, "sites": [["Ti", "3a", 0, 0, 0], ["Ti", "3a", 0, 0, 0.1255], ["Ti", "3a", 0, 0, 0.5009], ["Nb", "3a", 0, 0, 0.6256], ["V", "3a", 0, 0, 0.3138], ["V", "3a", 0, 0, 0.813], ["V", "9b", 0.1677, 0.8323, 0.396], ["V", "9b", 0.1654, 0.8346, 0.8973]], "relaxed_in": "r²SCAN", "before_relaxation": {"source": "a calculated one from the Alexandria database", "space_group": "R3m", "cell": {"a": 5.028, "c": 24.689}, "sites": [["Ti", "3a", 0, 0, 0], ["Ti", "3a", 0, 0, 0.1255], ["Ti", "3a", 0, 0, 0.4998], ["Nb", "3a", 0, 0, 0.6248], ["V", "3a", 0, 0, 0.313], ["V", "3a", 0, 0, 0.8118], ["V", "9b", 0.1663, 0.8337, 0.3966], ["V", "9b", 0.1667, 0.8333, 0.8951]]}}, "values": {"formation_energy_eV_per_atom": 0.062, "energy_above_hull_meV_per_atom": 90, "cohesive_energy_eV_per_atom": 4.76, "band_gap_eV": 0.0, "states_at_fermi_level_per_eV_per_atom": 1.74, "unenhanced_sommerfeld_coefficient_mJ_per_K2_per_mol_of_atoms": 4.1, "density_g_per_cm3": 5.96, "volume_Å3_per_atom": 14.96, "magnetic_order": "ferrimagnetic", "kind_of_order_is_decided_in_this_method": true, "net_moment_μB_per_formula_unit": 3.19, "dimensions_of_bonding": 3, "is_polar": true, "nearest_neighbours_Å": {"V–V": 2.47, "Ti–V": 2.92, "Nb–V": 2.93}, "neighbours": {"Ti1": "12 V (3 at 2.92 and 9 at 2.94 Å), 3 Nb at 3.05 Å and 1 Ti at 3.14 Å", "Ti2": "12 V (3 at 2.92, 6 at 2.95 and 3 at 3.01 Å) and 4 Ti (3 at 3.06 and 1 at 3.14 Å)", "Ti3": "12 V (3 at 2.92, 6 at 2.95 and 3 at 3.00 Å), 3 Ti at 3.06 Å and 1 Nb at 3.13 Å", "Nb": "12 V (9 at 2.93 and 3 at 2.97 Å) and 4 Ti (3 at 3.05 and 1 at 3.13 Å)", "V1": "6 V (3 at 2.52 and 3 at 2.54 Å), 3 Ti at 2.92 Å and 3 Nb at 2.93 Å [icosahedron]", "V2": "6 V (3 at 2.54 and 3 at 2.55 Å) and 6 Ti at 2.92 Å [icosahedron]", "V3": "6 V at 2.48 to 2.54 Å, 5 Ti (2 at 2.94, 2 at 2.95 and 1 at 3.00 Å) and 1 Nb at 2.97 Å [icosahedron]", "V4": "6 V at 2.47 to 2.55 Å, 2 Nb at 2.93 Å and 4 Ti (1 at 2.94, 2 at 2.95 and 1 at 3.01 Å) [icosahedron]"}, "lowest_mixture_of_other_formulas": [{"formula": "TiV2", "space_group": "I4/mmm", "share_of_atoms": 0.75, "formation_energy_eV_per_atom": -0.016, "structure_is_from": "Alexandria"}, {"formula": "NbV2", "space_group": "P6_3/mmc", "share_of_atoms": 0.25, "formation_energy_eV_per_atom": -0.063, "structure_is_by_analogy": true}], "energy_above_that_mixture_meV_per_atom": 90}, "run_times": {"relaxation_and_ground_state": ["The learned potential PET-OMat, first guess at the structure, which DFT may not use (12 atoms): 15 s on 4 vCPUs (AMD EPYC).", "r²SCAN single point, 25 runs (12 atoms): from 11 s (196 k-points, light settings) to 57 s (196 k-points, spin-polarised, light settings) on 4 vCPUs (AMD EPYC), summing to 17 min.", "r²SCAN single point, 29 runs (spin-polarised): from 18 s to 74 s (both of those: 24 atoms, 98 k-points, light settings) on 16 vCPUs (AMD EPYC), summing to 16 min.", "r²SCAN relaxation, 2 runs (256 k-points, spin-polarised): 71 s (12 atoms, 10 steps) and 82 s (24 atoms, 5 steps) on 16 vCPUs (AMD EPYC).", "r²SCAN single point (24 atoms, 128 k-points, spin-polarised, light settings): 5.6 min on 16 vCPUs (AMD EPYC).", "r²SCAN single point (12 atoms, 196 k-points, spin-polarised, light settings): 3.6 min on 4 vCPUs (AMD EPYC).", "r²SCAN single point with band energies (12 atoms, 512 k-points, bands at 150 k-points, spin-polarised): 40 s on 16 vCPUs (AMD EPYC).", "Together these used 8.1 vCPU-hours."]}}